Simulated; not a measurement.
{"material": "amorphous Si₆₆Al₃₄ oxide", "nominal_atomic_percent": {"Al": 12.01, "O": 64.66, "Si": 23.32}, "how_its_cells_were_made": "The learned potential PET-MAD-S 1.6 cooled 6 melts of about 100 atoms (starting temperature 4100 to 4400 K) at 90 to 97 K/ps, with its pressure corrected to DFT's, to 45% of their starting temperature, and then to 300 K in a few ps. VASP, in r²SCAN+rVV10 without spin, then relaxed each glass's atoms and volume at 0 K. Springs kept the hot anions from pairing. So fast a quench leaves more disorder than a real glass has, and the composition may really crystallise or unmix.", "cell": "Number 2 of 6. One cell's values scatter about the glass's.", "atoms_in_the_cell": {"Al": 12, "O": 64, "Si": 23}, "structure": {"method": "A learned potential's quench, last relaxed in r²SCAN+rVV10 by our DFT code.", "cubic_cell_side_angstrom": 11.28, "positions_angstrom": {"Al": [[8.18, 6.01, 10.54], [2.45, 10.03, 0.93], [5.69, 9.21, 0.58], [7.43, 8.78, 9.29], [8.79, 8.69, 0.82], [2.53, 1.71, 1.51], [6.58, 6.32, 7.91], [8.82, 2.04, 1.95], [7.17, 5.52, 4.72], [3.1, 9.22, 3.83], [2.69, 6.67, 4.35], [4.33, 9.87, 9.72]], "O": [[3.16, 5.31, 1.13], [1.82, 5.68, 3.29], [1.55, 0.03, 7.68], [3.32, 4.27, 9.92], [7.53, 5.52, 9.05], [0.24, 1.65, 6.01], [6.42, 8.71, 3.72], [11.2, 3.77, 4.45], [2.15, 6.56, 8.66], [9.06, 2.63, 3.54], [4.48, 3.62, 6.38], [2.43, 2.31, 8.5], [9.69, 3.05, 0.42], [9.64, 3.52, 9.02], [10.04, 5.4, 10.75], [3.42, 5.91, 5.7], [3.85, 0.06, 9.01], [9.22, 8.05, 2.38], [4.7, 5.99, 7.97], [6.93, 7.95, 7.89], [0.78, 3.82, 9.83], [10.45, 8.23, 4.69], [5.31, 4.11, 0.3], [1.67, 9.31, 10.86], [11.0, 5.71, 8.25], [1.9, 8.25, 4.84], [8.61, 9.98, 9.08], [7.21, 2.56, 1.54], [4.76, 1.89, 4.4], [3.95, 10.63, 4.28], [10.09, 0.23, 7.51], [5.45, 7.75, 1.48], [8.75, 4.96, 4.78], [4.12, 9.99, 0.24], [6.24, 0.04, 3.19], [3.93, 0.88, 2.11], [1.39, 0.24, 1.4], [4.34, 6.49, 10.42], [2.42, 2.13, 11.13], [7.3, 9.71, 1.4], [6.19, 6.08, 3.48], [10.31, 9.22, 0.29], [0.57, 1.32, 3.5], [11.08, 10.05, 2.98], [2.22, 3.17, 2.4], [8.08, 7.76, 10.75], [3.7, 1.13, 6.62], [9.93, 0.73, 1.72], [11.12, 10.65, 9.64], [9.19, 1.09, 9.91], [2.32, 2.79, 5.05], [6.23, 5.56, 6.22], [3.88, 8.49, 8.76], [11.25, 7.97, 9.46], [7.68, 5.07, 0.61], [0.64, 4.7, 1.06], [4.08, 7.65, 3.79], [7.39, 2.98, 10.32], [0.51, 7.79, 6.91], [0.37, 10.24, 5.75], [2.41, 9.13, 2.33], [6.04, 9.43, 10.15], [8.61, 10.13, 3.77], [9.78, 4.85, 2.39]], "Si": [[8.94, 2.62, 10.16], [9.85, 9.09, 3.43], [0.03, 0.26, 2.38], [0.78, 2.4, 4.7], [0.24, 0.23, 6.76], [0.46, 8.65, 5.56], [1.96, 4.7, 2.04], [4.69, 0.54, 3.48], [3.69, 6.94, 9.0], [10.76, 4.61, 9.37], [7.16, 10.0, 3.08], [2.91, 0.84, 8.01], [9.71, 11.1, 9.03], [0.15, 9.28, 10.43], [10.34, 4.54, 0.92], [3.78, 2.35, 5.6], [0.64, 7.07, 8.33], [2.24, 3.08, 9.88], [4.07, 5.04, 11.13], [6.85, 3.68, 0.44], [4.57, 5.21, 6.49], [5.55, 7.5, 3.05], [9.71, 4.05, 3.84]]}}, "density": {"method": "The volume that VASP's r²SCAN+rVV10 gave after the learned potential's quench.", "known_error": "It was 4% from the measured density (root mean square) in 45 oxide glasses and dense films.", "g_per_cm3": 2.31}, "thermal_conductivity": {"method": "Calculated by the harmonic theory of Allen and Feldman, in r²SCAN+rVV10 without spin, by our plane-wave PAW DFT code. That relaxed the cell's atoms again at its volume, to 0.003 eV/Å, and found its force constants by perturbation theory, at 500 eV and Γ. They were interpolated to 4×4×4 wavevectors, with the long-ranged forces of the Born charges. A mode's diffusivity sums its couplings to the others by the heat flux, and we gave that sum's delta function a Gaussian's standard deviation of 1.5 meV, which is four spacings of the lower half of the modes. The modes have Bose–Einstein statistics, and the structure is frozen at every temperature. Anharmonicity, the long free paths of sound waves, any electrons' heat and a film's interfaces are left out.", "known_error": "It usually reads low, and it failed its check on films. For about 55 bulk oxide glasses at room temperature, it gave a median 0.8 of the measured value, and 0.65 to 1.1 for eight in ten. About a quarter of those were measured as diffusivities, which we multiplied by our own heat capacities. For 19 oxide and nitride films the median was 0.8 too, but that range was 0.5 to 1.6, and it predicted the changes between one laboratory's films no better than assuming none. In–Zn and In–Ga–Zn oxides read 0.45 to 0.75, and no oxide of Hf or Zr could be checked. Other temperatures are nearly unchecked, and the cold values can be much lower still, as Si₃N₄'s was at 100 K.", "at_300_k_w_per_m_k": 0.953, "along_x_y_and_z_at_300_k_w_per_m_k": [1.06, 0.851, 0.946], "by_temperature_w_per_m_k": {"100 K": 0.463, "150 K": 0.652, "200 K": 0.784, "250 K": 0.881, "300 K": 0.953, "400 K": 1.05, "500 K": 1.11, "600 K": 1.15}}, "dielectric_response": {"method": "Perturbation theory in r²SCAN+rVV10 by our DFT code, on a shifted 2×2×2 mesh, with the ions' part from the harmonic modes at Γ. One soft mode can dominate that part in a cell.", "known_error": "These weren't themselves checked against measurements. In 356 oxide cells both constants were a median 2% above those of a method in VASP, whose static constant erred by about 25% against measured oxides. That one was 1.6 to 1.8 times too high for five of nine films with much La or Zr, and only 0.4 to 0.6 of the four highest measured constants, those of Nb₂O₅, SrTa₂O₆, LaLuO₃ and a bismuth borate.", "electronic_dielectric_constant": 2.23, "static_dielectric_constant": 4.35, "mean_born_charges_e": {"Al": 2.57, "O": -1.62, "Si": 3.18}}, "run_times": ["r²SCAN+rVV10 relaxation, perturbation theory with a field and Allen–Feldman sums in our DFT code (99 atoms): 282 s on 16 vCPUs (AMD EPYC)."]}